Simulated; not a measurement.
{"formula": "LaB5O9", "space_group": "P2_1/c", "property": "Bader charges", "method": {"name": "r²SCAN, with Bader's analysis of the density", "program": "our DFT code", "known_error": "In our tests on over 100 crystals, our DFT code's and VASP's mean charges of an element differed by 0.01 e in the median, and by about 0.3 e at most, in perchlorates, where our DFT code's match a calculation with all the electrons."}, "notes": ["Sites are numbered by element in the order of the structure's list, and are given only where an element's atoms differ by 0.05 e or more.", "A Bader charge is not an oxidation state: in a salt it's usually smaller, and in an alloy it also counts how the atoms share the space.", "Our own script averages the atoms' charges, and gives any maximum of the density on a bond between two like atoms of a non-metal or metalloid to those atoms.", "The remaining notes are on the crystal's structure and ground state.", "The gap in r²SCAN is typically 20 to 30% too narrow, by our tests."], "structure": {"cell": {"a": 6.45, "b": 11.719, "c": 8.182, "beta": 105.12}, "sites": [["La", "4e", 0.2494, 0.1742, 0.3582], ["B", "4e", 0.1457, 0.0351, 0.7447], ["B", "4e", 0.1886, 0.6299, 0.9083], ["B", "4e", 0.2262, 0.7482, 0.1695], ["B", "4e", 0.2889, 0.0539, 0.0446], ["B", "4e", 0.4821, 0.5983, 0.7738], ["O", "4e", 0.0674, 0.5254, 0.8386], ["O", "4e", 0.1115, 0.7222, 0.7823], ["O", "4e", 0.1379, 0.6601, 0.0659], ["O", "4e", 0.2194, 0.5137, 0.4025], ["O", "4e", 0.2402, 0.1663, 0.0466], ["O", "4e", 0.2792, 0.0999, 0.6758], ["O", "4e", 0.4011, 0.0095, 0.1973], ["O", "4e", 0.4127, 0.699, 0.6629], ["O", "4e", 0.4161, 0.6127, 0.9302]], "relaxed_in": "r²SCAN", "starting_structure": "a measured one from the Crystallography Open Database"}, "values": {"mean_charges_e": {"La": 2.32, "B": 2.44, "O": -1.61}, "charges_of_unlike_sites_e": {"O1": -1.62, "O2": -1.61, "O3": -1.62, "O4": -1.65, "O5": -1.54, "O6": -1.62, "O7": -1.63, "O8": -1.62, "O9": -1.6}, "mean_basin_volumes_Å3": {"La": 18.0, "B": 1.4, "O": 13.8}}, "ground_state": {"method": "r²SCAN", "program": "our DFT code", "energy_above_hull_meV_per_atom": 0, "magnetic_order": "none"}, "run_times": {"this_property": ["Our DFT code, r²SCAN single point with Bader charges (60 atoms, 72 k-points): 47 s on 16 vCPUs (AMD EPYC)."]}}